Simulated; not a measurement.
{"formula": "Ba5Ta4O15", "space_group": "P-3m1", "property": "electronic permittivity and Born charges", "method": {"name": "HSE06 perturbation theory, with the ions held, on the structure from r²SCAN", "program": "dft", "known_error": "In our tests of HSE06 on 19 crystals without moments, the electronic permittivity was typically 2% from the measured one, and at worst 35% too low."}, "notes": ["The indices and the reflectance, at normal incidence, hold well below the gap and above the vibrations, and the polarisability is by Clausius and Mossotti's relation. A single permittivity is a mean over directions, and the single index and the reflectance follow from the mean electronic permittivity. The principal indices are listed lowest first, and the birefringence is their spread.", "Tensors have x along a and y in the plane of a and b, and a Born tensor is that of the atom at its site's listed position, with a row for each direction of the field. An element's sites are numbered in the structure's order.", "The structure's stability wasn't tested in HSE06.", "The values leave out spin–orbit coupling.", "The remaining notes are on the crystal's structure and ground state.", "In a wide-gap oxide of Ti, V, Nb, Ta, Mo or W, the gap in r²SCAN is typically 0 to 15% below the measured edge of absorption, by our tests.", "With spin–orbit coupling a gap in r²SCAN is usually too narrow, so it needn't be nearer the real one than the gap without."], "values": {"electronic_permittivity": 4.17, "refractive_index": 2.04, "principal_refractive_indices": [1.975, 2.076, 2.076], "birefringence": 0.101, "reflectance_below_the_gap": 0.117, "electronic_polarisability_Å3_per_formula_unit": 42.3, "electronic_permittivity_tensor": [[4.31, 0, 0], [0, 4.31, 0], [0, 0, 3.9]], "born_charges_e": [{"site": "Ba1", "mean": 2.65, "tensor": [[2.87, 0, 0], [0, 2.87, 0], [0, 0, 2.2]]}, {"site": "Ba2", "mean": 2.75, "tensor": [[2.88, 0, 0], [0, 2.88, 0], [0, 0, 2.49]]}, {"site": "Ba3", "mean": 3.06, "tensor": [[2.9, 0, 0], [0, 2.9, 0], [0, 0, 3.4]]}, {"site": "Ta1", "mean": 5.74, "tensor": [[6.22, 0, 0], [0, 6.22, 0], [0, 0, 4.8]]}, {"site": "Ta2", "mean": 6.92, "tensor": [[7.42, 0, 0], [0, 7.42, 0], [0, 0, 5.94]]}, {"site": "O1", "mean": -2.9, "tensor": [[-1.94, 0, 0], [0, -4.14, -1.65], [0, -1.42, -2.61]]}, {"site": "O2", "mean": -2.4, "tensor": [[-2.95, 0.74, -0.62], [0.74, -2.1, 0.36], [-0.67, 0.39, -2.15]]}, {"site": "O3", "mean": -2.75, "tensor": [[-3.44, 0.93, -1.26], [0.93, -2.36, 0.73], [-1.09, 0.63, -2.45]]}]}, "structure": {"cell": {"a": 5.8, "c": 11.849}, "sites": [["Ba", "1a", 0, 0, 0], ["Ba", "2d", "1/3", "2/3", 0.2114], ["Ba", "2d", "1/3", "2/3", 0.5679], ["Ta", "2c", 0, 0, 0.3137], ["Ta", "2d", "1/3", "2/3", 0.8962], ["O", "3e", 0.5, 0, 0], ["O", "6i", 0.1633, 0.8367, 0.3859], ["O", "6i", 0.1689, 0.8311, 0.8093]], "relaxed_in": "r²SCAN", "starting_structure": "a measured one from the Crystallography Open Database"}, "ground_state": {"method": "r²SCAN", "program": "dft", "energy_above_hull_meV_per_atom": 0, "magnetic_order": "none"}, "run_times": {"this_property": ["HSE06 single point (24 atoms, 9 k-points): 35 s on 16 vCPUs (AMD EPYC).", "HSE06 DFPT permittivity and Born charges with their ground state, 2 runs (24 atoms): 5.1 min (9 k-points) and 11 min (36 k-points) on 16 vCPUs (AMD EPYC).", "r²SCAN DFPT permittivity and Born charges with their ground state (24 atoms, 9 k-points): 86 s on 4 vCPUs (AMD EPYC).", "r²SCAN DFPT permittivity and Born charges with their ground state (24 atoms, 36 k-points, 48-point k-mesh for the field's response in a reduced basis): 3.2 min on 16 vCPUs (Intel Xeon).", "Together these used 5.3 vCPU-hours."]}}